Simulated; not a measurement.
{"formula": "InAs", "space_group": "F-43m", "property": "the gap and the moments in a hybrid functional", "method": {"name": "a hybrid functional, starting from the crystal as relaxed in r²SCAN+rVV10", "program": "dft", "settings": {"hybrid": "B3LYP"}, "run_in": "B3LYP", "as_run": ["The DFT code calculated the crystal as relaxed in r²SCAN+rVV10, with no atom moved, in B3LYP, which has 20% exact exchange at every range, with parameters fitted to molecules."], "in_general": "Bands and any moments are made self-consistent in the hybrid from the ground state's magnetic order, with atoms held and without spin–orbit coupling. The less a crystal screens, the more exact exchange it needs. In our tests against 125 nonmagnetic solids' measured gaps, HSE06 was mostly nearer where PBE0 gave under 5 eV, which averaged 0.5 too wide. PBE0 was nearer above. Beyond 6.5 eV both fell short. The DFT code gives the levels and the moments, and our own scripts find the band edges among them."}, "notes": ["The DFT code calculated the crystal as relaxed in r²SCAN+rVV10, with no atom moved, in B3LYP, which has 20% exact exchange at every range, with parameters fitted to molecules."], "values": {"band_gap_by_B3LYP_in_eV": 0.52}, "structure": {"cell": {"a": 6.083}, "sites": [["In", "4a", 0, 0, 0], ["As", "4c", 0.25, 0.25, 0.25]], "relaxed_in": "r²SCAN+rVV10", "starting_structure": "a measured one from the Crystallography Open Database"}, "notes_on_the_results": {"notes": ["Band gap (B3LYP): 0.52 eV, direct, at Γ. r²SCAN+rVV10's own gap is 0.13 eV, and direct."]}, "run_times": {"this_calculation": ["B3LYP single point (2 atoms, 7×7×7 k-mesh): 8 s on 16 vCPUs (Intel Xeon).", "B3LYP single point with band energies, 2 runs (2 atoms, 7×7×7 k-mesh): 10 s (bands at 2 k-points) and 11 s (bands at 1 k-point) on 16 vCPUs (Intel Xeon).", "Together these used 7.7 vCPU-minutes."]}}